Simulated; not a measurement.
{"formula": "MgZn3S4", "space_group": "I-42m", "property": "point defect", "of": {"defect": "Li on Mg's site"}, "method": {"name": "HSE06 supercell at one k-point, with the atoms held where r²SCAN left them after a search in PBEsol, and corrected for its size", "program": "VASP 6.6.1, with our DFT code for the band gap and the permittivities, and pydefect 0.10.1 for the correction", "known_error": "Only two deep acceptors' levels were checked, which were 0.06 and 0.13 eV deeper than measured; it binds localised holes less deeply than our study in r²SCAN, by up to 2 eV in the widest gaps."}, "notes": ["Charges from +1 to −1 were calculated, in a supercell of 48 atoms whose images lie 10.2 Å apart. There, at one mean-value k-point, away from Γ, VASP relaxed ten defect structures with PBEsol, and then, with r²SCAN, the best at each charge that the defect held. A relaxation stops, often at its first step in the second functional, once it is predicted to gain under 4 meV more in the first or 8 meV in the second, and that gain is counted. One that runs out of steps may have up to 50 meV left. The size correction (after Kumagai and Oba) uses a static permittivity of 7.9 to 8.0 by axis.", "This Li has no valence electron left to give once the defect's charge is −1, so at +1 the further holes are on the host's atoms. Only the nearest neighbours are listed, so longer bonds may be left out.", "The remaining notes are on the crystal's structure and ground state.", "The gap in r²SCAN is typically 20 to 30% too narrow, by our tests."], "caution": "Some of these results are doubtful; see the notes after them.", "structure": {"cell": {"a": 5.459, "c": 10.907}, "sites": [["Mg", "2a", 0, 0, 0], ["Zn", "2b", 0, 0, 0.5], ["Zn", "4d", 0, 0.5, 0.25], ["S", "8i", 0.2423, 0.2423, 0.3718]], "relaxed_in": "r²SCAN", "starting_structure": "a calculated one from the Alexandria database"}, "values": {"host_band_gap_eV": 3.62, "stable_charges": null, "transition_levels": [{"charges": "+1/-1", "above_valence_band_eV": null, "below_conduction_band_eV": null}]}, "ground_state": {"method": "r²SCAN", "program": "our DFT code", "energy_above_hull_meV_per_atom": 17, "magnetic_order": "none"}, "notes_on_the_results": {"notes": ["VASP then ran HSE06 on three of the defect's structures and on the perfect cell, with the atoms held. Those are the states that were stable in r²SCAN or might become so, and the hybrid hasn't tested any other charge. The valence-band top is the perfect cell's highest level, moved by r²SCAN's step from its k-point to the true top, and the gap of 3.6 eV is HSE06's by our DFT code.", "As the Fermi level rises through the gap, the defect's charge seems to go from +1 to −1. (+1/−1) isn't settled: at a charge of 0, the study in r²SCAN, with self-interaction taken out, traps its hole, and the hybrid binds it less than that study does, and by under 0.6 eV if at all, on a structure from that study. Whatever that state's energy, the charges +1 and −1 cross 0.50 eV above the valence-band top and 3.12 eV below the conduction-band bottom, so the acceptor level is at least that deep. The charge of +1 may not be stable at all, since the state at a charge of 0 may lie lower.", "Counting from the valence-band top, the study from r²SCAN's energies, in the same gap, has (+1/0) unsettled at 0.22 eV; (0/−1) at 0.62 eV. That study's energy at a charge of 0 isn't plain r²SCAN's, whose self-interaction tends to spread a carrier. The trapped hole's energy is taken from its orbital, as calculated in the same structure without that carrier.", "At a charge of −1, it has 4 S at 2.38 Å, where Mg had 4 S at 2.43 Å. At a charge of +1, it has 4 S at 2.26 to 2.37 Å, where Mg had 4 S at 2.43 Å, and lies 0.4 Å off the site, and 2 S atoms have moved 1.0 Å off their sites, and two S have formed a bond of 2.12 Å.", "With self-interaction taken out, the study in r²SCAN traps a hole 0.62 eV from the valence-band top, at a charge of 0. Methods can differ by half an eV or more on such a carrier, even on one structure.", "These further numbers aren't settled. A state at a charge of 0 isn't counted, since a carrier is bound less than in r²SCAN with its self-interaction taken out. If it is counted, then by HSE06's own states, at +1, 0 and −1, the metastable (0/−1) lies 0.28 eV above the valence-band top. The energy of so spread a hole depends on the cell. At its one k-point, the perfect crystal's highest filled level lies 0.10 eV below the valence-band top, and the hole gains up to 0.13 eV by exchange with itself.", "HSE06 often makes so wide a gap too narrow, by a few tenths of an eV or, in the widest, by over 2 eV, so levels may lie further from one edge or both than is given, and one just inside the true gap may be missed."]}, "run_times": {"this_property": ["Our DFT code, r²SCAN single point (8 atoms, 75 k-points): 7 s on 4 vCPUs (AMD EPYC).", "Our DFT code, HSE06 single point (8 atoms, 75 k-points): 20 s on 16 vCPUs (AMD EPYC).", "Our DFT code, r²SCAN single point with band energies (8 atoms, 147 k-points, bands at 4 k-points): 10 s on 4 vCPUs (AMD EPYC).", "Our DFT code, r²SCAN DFPT Γ-point phonons, permittivity and Born charges with their ground state (8 atoms, 5×5×5 k-mesh, further k-points of its own for the field's response): 21 s on 16 vCPUs (AMD EPYC).", "pydefect, finite-size charge corrections, 15 runs: 2 to 3 s each on 4 vCPUs, summing to 34 s.", "Its runs, timed or not, include those on the perfect crystal, and the semilocal search for the defect's structures."]}}